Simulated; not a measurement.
{"material": "amorphous Si₅₃B₄₇ oxide", "family": "silicate glasses and oxynitrides", "design": {"base": "Si", "second": "B", "second_percent": 47, "third": null, "third_percent": 0, "fourth": null, "fourth_percent": 0, "nitrogen": 0}, "nominal_atomic_percent": {"B": 17.0, "O": 63.83, "Si": 19.17}, "method": "One cell of this glass, which learned potentials quenched from the melt and DFT then relaxed. One cell's values scatter about the glass's. Springs kept the hot anions from pairing. So fast a quench leaves more disorder than a real glass has, and the composition may really crystallise or unmix. VASP then calculated the cells in r²SCAN+rVV10 at one k-point, without spin. A cell counts as relaxed if no force is over 0.15 eV/Å. A learned potential proposes how the ions follow a strain or a field, and directions in which it slides are pinned. That can leave one cell's modulus a fifth too high. The moduli are Voigt's averages, an upper bound. Neighbours are counted within 1.32 times the cation's usual distance to its three nearest anions, and their means are over the cations. The mean bond length averages each kind of bond's median. The formation energy is from the elements' crystals and molecules, whose runs had their own cutoff and k-meshes, with no correction. The electrons' responses are plain r²SCAN's. The spectrum is of independent electrons on a finer mesh, with the empty bands raised by HSE06's shift. Tauc's line is fitted where α is 30,000 to 200,000 per cm, and no gap is given where it ends well below the cells' lowest transitions. The index is at 633 nm, from ε∞ in a finite field, with that spectrum's dispersion.", "check_against_measurements": {"summary": "Against measurements on dense films and bulk glasses of oxides and oxynitrides, this method's mean error, and its root-mean-square error in a change, were: density 1% low and 5% (45 cases); Young's modulus 18% low and 21% (29 cases); index 1% high and 3% (34 cases); dielectric constant κ 3% low and 37% (76 cases); Tauc gap 13% low and 23% (31 cases, and 1 with no value). Over amorphous materials of all sorts, they were 1% high and 2% for 50 bond lengths, and 1% high and 13% for 53 coordination numbers. No formation energy or thermal conductivity was compared.", "properties": {"density": {"bar": "met", "least_change_taken_as_resolved": "12%"}, "Young's modulus": {"bar": "missed, with an error in a change of 21% (23% among films), against a bar of 11% and 64% for predicting no change", "least_change_taken_as_resolved": "26%"}, "refractive index": {"bar": "missed, with an error in a change of 4.1% among films, against a bar of 3.5% and 19% for predicting no change", "least_change_taken_as_resolved": "7%"}, "dielectric constant κ": {"bar": "missed, with an error in a change of 37% (45% among films), against a bar of 15% and 90% for predicting no change", "least_change_taken_as_resolved": "57%"}, "Tauc gap": {"bar": "missed, with an error in a change of 23%, against a bar of 9% and 39% for predicting no change", "least_change_taken_as_resolved": "26%"}, "mean bond length": {"bar": "missed, with an error in a change of 2.7% among films, against a bar of 2% and 22% for predicting no change", "least_change_taken_as_resolved": "4%"}, "mean coordination number": {"bar": "missed, with an error in a change of 13% (15% among films), against a bar of 10% and 69% for predicting no change", "least_change_taken_as_resolved": "17%"}}}, "atoms_in_the_cell": {"B": 16, "O": 62, "Si": 19}, "density_g_per_cm3": 2.2, "youngs_modulus_gpa": 48.992, "mean_coordination": 3.514, "mean_bond_length_angstrom": 1.524, "formation_energy_ev_per_atom": -2.76, "static_dielectric_constant": 3.917, "refractive_index": 1.49, "tauc_gap_ev": 8.207, "bulk_modulus_gpa": 25.782, "shear_modulus_gpa": 20.702, "electronic_dielectric_constant": 2.198, "hse06_gap_between_levels_at_gamma_ev": 7.476, "failures": [], "structure_from_the_learned_potential": {"cubic_cell_side_angstrom": 10.888, "positions_angstrom": {"B": [[1.568, 7.356, 5.725], [10.772, 9.497, 2.27], [2.636, 5.74, 1.397], [5.659, 6.35, 1.832], [9.636, 0.045, 8.096], [10.045, 0.901, 2.924], [0.273, 6.551, 9.515], [3.476, 10.24, 7.79], [5.383, 5.51, 8.402], [1.08, 10.474, 8.057], [1.592, 9.022, 3.854], [2.498, 1.652, 1.451], [6.355, 10.382, 10.833], [3.398, 2.655, 8.296], [7.773, 8.895, 6.292], [9.572, 5.093, 3.086]], "O": [[0.249, 7.027, 5.803], [10.073, 10.661, 2.154], [3.269, 5.331, 0.238], [6.684, 9.954, 9.571], [4.972, 8.244, 5.1], [2.481, 4.871, 2.439], [1.518, 2.621, 1.552], [4.507, 10.046, 6.953], [10.571, 6.952, 8.352], [7.267, 2.232, 9.627], [6.921, 6.616, 4.26], [4.544, 2.285, 8.103], [1.303, 3.153, 4.083], [9.209, 3.837, 0.525], [6.846, 9.83, 5.877], [2.637, 1.031, 0.25], [1.148, 7.43, 10.042], [2.474, 6.74, 6.536], [2.141, 3.041, 8.42], [4.724, 10.766, 4.39], [3.721, 10.497, 9.112], [4.881, 6.923, 2.805], [3.32, 1.307, 2.509], [9.317, 10.153, 9.168], [9.366, 1.967, 2.446], [2.48, 9.833, 3.188], [7.949, 8.589, 7.646], [6.452, 5.758, 7.584], [10.714, 0.962, 4.124], [5.479, 5.042, 1.506], [2.121, 6.993, 1.542], [0.207, 8.827, 1.133], [8.322, 8.186, 10.516], [2.182, 10.153, 7.311], [8.544, 8.29, 5.316], [0.713, 2.281, 6.365], [10.789, 10.693, 7.408], [8.776, 1.025, 7.679], [2.359, 0.886, 4.915], [6.74, 9.693, 1.063], [8.923, 5.773, 6.653], [6.547, 7.034, 1.083], [0.352, 4.732, 7.241], [0.031, 5.327, 10.103], [7.802, 3.474, 7.37], [10.775, 4.661, 2.569], [8.432, 4.351, 2.889], [8.46, 5.213, 9.222], [4.148, 5.425, 7.86], [9.499, 6.279, 3.749], [7.064, 2.573, 1.331], [5.539, 5.381, 9.743], [5.68, 0.654, 0.132], [9.758, 2.99, 9.069], [8.315, 8.214, 2.538], [4.562, 5.693, 5.171], [1.159, 10.643, 9.411], [0.287, 8.997, 3.486], [4.909, 3.096, 10.806], [2.071, 8.27, 4.868], [2.645, 9.265, 0.268], [2.666, 4.151, 6.156]], "Si": [[6.235, 2.152, 10.878], [2.563, 10.596, 10.241], [7.901, 5.064, 7.698], [4.763, 4.691, 0.102], [1.54, 8.121, 0.545], [10.465, 6.131, 6.969], [8.051, 9.15, 9.197], [3.51, 5.516, 6.377], [8.328, 7.38, 3.975], [1.271, 3.826, 2.641], [9.622, 4.347, 9.966], [8.359, 2.384, 8.437], [1.014, 1.773, 4.858], [5.323, 6.87, 4.363], [5.251, 9.761, 5.568], [3.282, 0.25, 3.742], [8.493, 3.146, 1.786], [7.548, 8.289, 1.087], [1.418, 3.572, 7.016]]}}, "structure_relaxed_by_dft": {"cubic_cell_side_angstrom": 10.863, "positions_angstrom": {"B": [[1.58, 7.355, 5.696], [10.7, 9.461, 2.257], [2.649, 5.765, 1.479], [5.684, 6.306, 1.85], [9.592, 0.055, 8.055], [10.003, 0.883, 2.95], [0.285, 6.513, 9.512], [3.471, 10.214, 7.758], [5.356, 5.515, 8.41], [1.066, 10.45, 8.018], [1.557, 9.029, 3.842], [2.524, 1.681, 1.428], [6.323, 10.326, 10.788], [3.363, 2.646, 8.326], [7.785, 8.89, 6.256], [9.551, 5.095, 3.039]], "O": [[0.257, 7.044, 5.81], [10.007, 10.635, 2.15], [3.278, 5.332, 0.322], [6.649, 9.887, 9.527], [4.956, 8.205, 5.102], [2.475, 4.902, 2.528], [1.556, 2.661, 1.549], [4.507, 10.027, 6.924], [10.55, 6.936, 8.359], [7.225, 2.218, 9.576], [6.934, 6.633, 4.244], [4.497, 2.247, 8.125], [1.201, 3.164, 4.085], [9.209, 3.745, 0.501], [6.84, 9.801, 5.838], [2.635, 1.058, 0.224], [1.178, 7.37, 10.051], [2.493, 6.702, 6.469], [2.115, 3.06, 8.436], [4.716, 10.722, 4.354], [3.708, 10.454, 9.086], [4.875, 6.876, 2.805], [3.352, 1.322, 2.475], [9.271, 10.171, 9.154], [9.341, 1.98, 2.52], [2.408, 9.879, 3.169], [7.963, 8.579, 7.608], [6.432, 5.798, 7.603], [10.704, 0.906, 4.139], [5.516, 4.993, 1.524], [2.137, 7.024, 1.597], [0.176, 8.799, 1.115], [8.325, 8.156, 10.478], [2.175, 10.139, 7.271], [8.575, 8.304, 5.283], [0.704, 2.257, 6.378], [10.744, 10.649, 7.37], [8.723, 1.021, 7.612], [2.39, 0.951, 4.894], [6.715, 9.643, 1.049], [8.891, 5.793, 6.644], [6.578, 6.992, 1.112], [0.343, 4.731, 7.207], [0.036, 5.278, 10.079], [7.744, 3.489, 7.334], [10.746, 4.67, 2.5], [8.4, 4.37, 2.83], [8.438, 5.185, 9.21], [4.131, 5.388, 7.851], [9.501, 6.262, 3.741], [7.051, 2.523, 1.314], [5.507, 5.37, 9.75], [5.65, 0.627, 0.107], [9.724, 2.964, 8.995], [8.353, 8.208, 2.515], [4.604, 5.639, 5.173], [1.15, 10.64, 9.372], [0.253, 8.955, 3.468], [4.881, 3.074, 10.796], [2.07, 8.288, 4.849], [2.621, 9.267, 0.28], [2.667, 4.107, 6.142]], "Si": [[6.206, 2.125, 10.838], [2.55, 10.585, 10.212], [7.869, 5.075, 7.682], [4.755, 4.668, 0.138], [1.534, 8.108, 0.563], [10.438, 6.14, 6.96], [8.043, 9.122, 9.162], [3.521, 5.47, 6.354], [8.35, 7.383, 3.958], [1.262, 3.845, 2.646], [9.605, 4.299, 9.931], [8.307, 2.375, 8.377], [0.999, 1.768, 4.862], [5.33, 6.839, 4.362], [5.246, 9.73, 5.541], [3.282, 0.277, 3.716], [8.471, 3.114, 1.781], [7.56, 8.257, 1.078], [1.406, 3.561, 7.014]]}}, "run_times": ["melt and quench on the learned potential PET-MAD-S 1.6, 6 runs (97 to 102 atoms): 3,824 to 8,134 s each on 4 vCPUs (AMD EPYC, Intel Xeon).", "r²SCAN+rVV10 relaxation in VASP, 6 runs (97 to 102 atoms): 249 to 910 s each on 16 vCPUs (AMD EPYC, Intel Xeon).", "r²SCAN response to a field in VASP, 4 runs (97 to 102 atoms): 766 to 1,856 s each on 16 vCPUs (AMD EPYC, Intel Xeon).", "r²SCAN response to a field in VASP (again, by damped steps, as the Born charges had missed their sum rule), 2 runs (97 to 102 atoms): 1,019 to 1,504 s each on 16 vCPUs (AMD EPYC, Intel Xeon).", "r²SCAN+rVV10 force constants in VASP, 4 runs (97 to 102 atoms): 427 to 870 s each on 16 vCPUs (AMD EPYC, Intel Xeon).", "r²SCAN+rVV10 elastic constants in VASP, 6 runs (97 to 102 atoms): 722 to 1,145 s each on 16 vCPUs (AMD EPYC, Intel Xeon).", "HSE06 levels in VASP, 4 runs (97 to 102 atoms): 106 to 145 s each on 16 vCPUs (AMD EPYC, Intel Xeon).", "r²SCAN optical spectrum in VASP, 4 runs (97 to 102 atoms): 299 to 399 s each on 16 vCPUs (AMD EPYC, Intel Xeon)."]}